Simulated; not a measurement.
{"material": "amorphous Si₀.₇Zr₀.₃O₂ on 4H-SiC", "family": "amorphous insulators on GaN and silicon carbide", "design": {"channel": "4H-SiC", "host": "Si", "guest": "Zr", "share": 0.3, "nitrogen": 0}, "what": "one cell of amorphous Si₀.₇Zr₀.₃O₂", "formula": "Zr11O74Si26", "method": "Quenched from the melt with the learned potential PET-MAD, which also gave the vibrations, and relaxed with its cell in r²SCAN (our DFT code). The gap with vibrations is from one snapshot, so its difference from the gap at rest is noisy. A gap is at Γ. It passes over one filled level for every 20 anions, and up to as many empty ones that are spread over fewer than ten atoms. The optical permittivity is from r²SCAN in VASP.", "check_against_measurements": {"summary": "Barriers for holes were compared with 18 photoemission values from three groups, mostly of simple oxides on GaN. A change of insulator within one group's values was 0.63 eV off, against 1.03 eV for predicting no change, but among the metal oxides alone it was hardly better than predicting no change. Barriers for electrons failed the same check (1.6 eV off, no better than no change), and oxynitrides, the interface's own dipole and the other properties are unchecked.", "properties": {"barrier for holes": {"bar": "missed, with an error in a change of 0.63 eV, where 0.5 was allowed and predicting no change gives 1.03", "least_change_taken_as_resolved": "0.65 eV"}}, "failed": {"barrier for electrons": "an error in a change of 1.63 eV, against a bar of 0.50 and 1.60 for predicting no change"}}, "known_limit": "Against 12 measured cases on GaN and SiC, ten of this method's conduction edges were within about 0.8 eV, as often high as low. MgO's was about 3 eV too low, and that of an oxide of Al and Ti 1.5 eV too high. So a change in the barrier for electrons between insulators was no better than predicting none.", "caveats": ["By our own rule, a cell is partly crystallised if its cations' strongest Bragg peak is over half a perfect crystal's. Glassy ones have 0.15 to 0.4 of it, and some lie between.", "The hybrid's gaps of these glasses can miss those of real films by about 2 eV either way. Silica's is 9.9 eV against a measured 8.9 (Afanas'ev and Stesmans, 2000), and MgO's barriers on GaN are 2.3 eV for holes and 0.1 for electrons, against a measured 1.2 and 2.8 (Supardan and colleagues, 2019)."], "quench_ps": 13.8, "partly_crystallised": false, "density_g_cm3": 2.912, "optical_permittivity_zz": 2.628, "gap_ev": {"r2scan": 5.01, "hse06": 6.169, "dielectric_dependent_pbe0": 8.273, "dielectric_dependent_pbe0_with_vibrations": 8.154}, "cations": {"Si": {"anions_around": 4.0, "median_bond_angstrom": 1.621}, "Zr": {"anions_around": 5.636, "median_bond_angstrom": 2.048}}, "largest_force_left_ev_angstrom": 0.028, "structure_from_learned_potential": {"lattice_angstrom": [[11.835, 0.0, 0.0], [0.0, 11.835, 0.0], [0.0, 0.0, 11.835]], "sites_fractional": [["O", 0.8034, 0.3637, 0.8829], ["Si", 0.9319, 0.7582, 0.7898], ["O", 0.8785, 0.8726, 0.1627], ["O", 0.0626, 0.5513, 0.4728], ["Si", 0.0012, 0.5629, 0.1266], ["O", 0.0543, 0.5433, 0.2501], ["Si", 0.5133, 0.9986, 0.6527], ["O", 0.0077, 0.8781, 0.4867], ["O", 0.1632, 0.0351, 0.3604], ["Si", 0.1565, 0.1104, 0.8564], ["O", 0.6857, 0.3721, 0.4168], ["O", 0.5904, 0.4102, 0.9629], ["O", 0.5687, 0.4825, 0.5762], ["Zr", 0.9006, 0.4938, 0.8931], ["O", 0.8025, 0.8894, 0.4898], ["O", 0.7613, 0.0651, 0.2101], ["O", 0.5792, 0.2023, 0.0748], ["Zr", 0.3756, 0.7099, 0.3253], ["Si", 0.1954, 0.9274, 0.2828], ["O", 0.2493, 0.1857, 0.7945], ["O", 0.6121, 0.0147, 0.7465], ["Si", 0.9146, 0.0872, 0.744], ["Si", 0.7508, 0.6247, 0.1159], ["O", 0.8827, 0.6308, 0.1503], ["Zr", 0.6503, 0.7969, 0.4804], ["O", 0.385, 0.8419, 0.8977], ["O", 0.9909, 0.46, 0.7635], ["O", 0.1212, 0.1848, 0.9681], ["Si", 0.3116, 0.9024, 0.8004], ["Si", 0.8609, 0.1571, 0.2244], ["O", 0.2137, 0.6098, 0.6306], ["O", 0.5157, 0.7409, 0.3961], ["O", 0.5821, 0.2219, 0.835], ["O", 0.1964, 0.6433, 0.8586], ["O", 0.2317, 0.417, 0.5095], ["Zr", 0.656, 0.3655, 0.8158], ["O", 0.9178, 0.0367, 0.6172], ["Zr", 0.9151, 0.8502, 0.3434], ["O", 0.0403, 0.7067, 0.7248], ["Si", 0.9095, 0.9076, 0.5764], ["O", 0.9849, 0.463, 0.039], ["Si", 0.9791, 0.5648, 0.3655], ["Si", 0.5574, 0.076, 0.0303], ["O", 0.6274, 0.5635, 0.7706], ["O", 0.4803, 0.3056, 0.477], ["O", 0.0776, 0.6572, 0.0571], ["O", 0.8209, 0.276, 0.2774], ["Zr", 0.356, 0.9258, 0.0467], ["Si", 0.5234, 0.3263, 0.0464], ["O", 0.4016, 0.3077, 0.9855], ["O", 0.1248, 0.1804, 0.192], ["O", 0.8453, 0.6563, 0.826], ["O", 0.283, 0.8443, 0.3451], ["Si", 0.0922, 0.1448, 0.3212], ["O", 0.8841, 0.3082, 0.4944], ["O", 0.8256, 0.018, 0.8217], ["O", 0.5159, 0.6556, 0.9766], ["O", 0.199, 0.8155, 0.0201], ["O", 0.6994, 0.7484, 0.0819], ["O", 0.9243, 0.6901, 0.3658], ["O", 0.2774, 0.6114, 0.4161], ["O", 0.3935, 0.9744, 0.7176], ["O", 0.2305, 0.9902, 0.8778], ["Si", 0.1742, 0.6923, 0.7315], ["O", 0.518, 0.495, 0.3624], ["O", 0.438, 0.0697, 0.9597], ["Si", 0.5504, 0.5021, 0.2311], ["Si", 0.4244, 0.6631, 0.0732], ["Si", 0.4201, 0.234, 0.5773], ["O", 0.4548, 0.5946, 0.1914], ["O", 0.2903, 0.209, 0.542], ["O", 0.238, 0.8146, 0.7258], ["O", 0.6883, 0.8369, 0.8508], ["O", 0.0416, 0.0745, 0.7936], ["O", 0.5346, 0.9752, 0.1238], ["Si", 0.5637, 0.4104, 0.4606], ["Zr", 0.6639, 0.6789, 0.8954], ["Si", 0.6992, 0.973, 0.8419], ["Zr", 0.4073, 0.2169, 0.8457], ["O", 0.7161, 0.8362, 0.3128], ["O", 0.7515, 0.5637, 0.9934], ["O", 0.4037, 0.7831, 0.1388], ["O", 0.8741, 0.4787, 0.3603], ["O", 0.0866, 0.2886, 0.6178], ["O", 0.4279, 0.2999, 0.6968], ["O", 0.7658, 0.445, 0.6633], ["O", 0.6738, 0.5559, 0.2062], ["O", 0.5561, 0.8997, 0.5698], ["O", 0.6988, 0.6624, 0.5738], ["Si", 0.1973, 0.5488, 0.5075], ["Si", 0.198, 0.6823, 0.9885], ["Si", 0.1808, 0.2892, 0.5212], ["Zr", 0.9324, 0.3456, 0.6516], ["O", 0.2592, 0.976, 0.1706], ["O", 0.078, 0.8593, 0.2482], ["O", 0.5225, 0.3859, 0.1697], ["O", 0.9244, 0.1848, 0.1041], ["O", 0.6686, 0.0217, 0.9687], ["O", 0.4906, 0.1154, 0.586], ["Si", 0.674, 0.5454, 0.6393], ["Si", 0.8182, 0.3561, 0.3885], ["O", 0.047, 0.0102, 0.0576], ["O", 0.9578, 0.1029, 0.3119], ["Si", 0.0541, 0.1449, 0.0799], ["O", 0.301, 0.6124, 0.0432], ["Zr", 0.7069, 0.9091, 0.1665], ["Zr", 0.0213, 0.853, 0.066], ["O", 0.8738, 0.2152, 0.7343], ["O", 0.88, 0.835, 0.6892], ["O", 0.9663, 0.8202, 0.9076], ["O", 0.1201, 0.2485, 0.4034]]}, "structure_after_r2scan": {"lattice_angstrom": [[11.702, -0.047, 0.205], [-0.047, 12.1, -0.052], [0.205, -0.052, 11.755]], "sites_fractional": [["O", 0.8088, 0.3743, 0.8639], ["Si", 0.936, 0.7632, 0.7869], ["O", 0.8811, 0.8621, 0.1606], ["O", 0.0618, 0.5463, 0.4738], ["Si", 0.9951, 0.5643, 0.1262], ["O", 0.0529, 0.5426, 0.2462], ["Si", 0.5144, 0.0047, 0.6534], ["O", 0.0145, 0.875, 0.4782], ["O", 0.1631, 0.0392, 0.3553], ["Si", 0.1642, 0.0949, 0.8489], ["O", 0.6817, 0.383, 0.4165], ["O", 0.5927, 0.406, 0.9792], ["O", 0.5624, 0.4894, 0.582], ["Zr", 0.9034, 0.5049, 0.8858], ["O", 0.808, 0.8846, 0.4889], ["O", 0.7679, 0.0602, 0.2079], ["O", 0.5733, 0.2011, 0.0832], ["Zr", 0.3728, 0.7179, 0.3285], ["Si", 0.1953, 0.9296, 0.2817], ["O", 0.2638, 0.1629, 0.7854], ["O", 0.6101, 0.0181, 0.7496], ["Si", 0.9234, 0.0841, 0.7379], ["Si", 0.7425, 0.6203, 0.1156], ["O", 0.8723, 0.6223, 0.157], ["Zr", 0.6491, 0.8006, 0.4811], ["O", 0.3949, 0.8394, 0.8954], ["O", 0.9922, 0.4703, 0.7524], ["O", 0.1269, 0.1737, 0.9586], ["Si", 0.3165, 0.8905, 0.7987], ["Si", 0.8624, 0.1574, 0.2252], ["O", 0.2155, 0.5977, 0.6325], ["O", 0.5127, 0.7438, 0.402], ["O", 0.5843, 0.2364, 0.8268], ["O", 0.1902, 0.6346, 0.8616], ["O", 0.2367, 0.4183, 0.4974], ["Zr", 0.6514, 0.3819, 0.8219], ["O", 0.9235, 0.0356, 0.6089], ["Zr", 0.9181, 0.8372, 0.3418], ["O", 0.0437, 0.7055, 0.7224], ["Si", 0.916, 0.9078, 0.5714], ["O", 0.9842, 0.4709, 0.0312], ["Si", 0.9794, 0.5589, 0.3673], ["Si", 0.5584, 0.0773, 0.0346], ["O", 0.6229, 0.5715, 0.7758], ["O", 0.4832, 0.3068, 0.4863], ["O", 0.0702, 0.6629, 0.0604], ["O", 0.8137, 0.2702, 0.2824], ["Zr", 0.3656, 0.9203, 0.0453], ["Si", 0.5171, 0.3223, 0.0573], ["O", 0.3989, 0.3019, 0.9913], ["O", 0.1329, 0.1798, 0.1844], ["O", 0.8444, 0.6662, 0.8251], ["O", 0.2812, 0.8509, 0.347], ["Si", 0.0966, 0.1479, 0.3157], ["O", 0.8695, 0.3022, 0.5022], ["O", 0.8292, 0.0161, 0.8143], ["O", 0.5154, 0.6503, 0.9805], ["O", 0.2037, 0.81, 0.0174], ["O", 0.6964, 0.7444, 0.0854], ["O", 0.9232, 0.6811, 0.371], ["O", 0.2724, 0.6173, 0.4149], ["O", 0.3955, 0.9584, 0.7093], ["O", 0.2304, 0.9756, 0.8746], ["Si", 0.1767, 0.6819, 0.7328], ["O", 0.5069, 0.4955, 0.3705], ["O", 0.4414, 0.0685, 0.9618], ["Si", 0.5361, 0.499, 0.2367], ["Si", 0.4205, 0.659, 0.0782], ["Si", 0.4143, 0.241, 0.5868], ["O", 0.4437, 0.5923, 0.1976], ["O", 0.2874, 0.2154, 0.5429], ["O", 0.2484, 0.7975, 0.7279], ["O", 0.685, 0.8454, 0.8569], ["O", 0.0503, 0.0621, 0.7839], ["O", 0.5382, 0.9724, 0.1226], ["Si", 0.5583, 0.416, 0.4668], ["Zr", 0.6649, 0.688, 0.8976], ["Si", 0.6999, 0.9782, 0.8413], ["Zr", 0.4112, 0.2176, 0.847], ["O", 0.7166, 0.8352, 0.3138], ["O", 0.7482, 0.5664, 0.9887], ["O", 0.4042, 0.7795, 0.1411], ["O", 0.8791, 0.4682, 0.3638], ["O", 0.0822, 0.3, 0.6112], ["O", 0.4166, 0.311, 0.7046], ["O", 0.7623, 0.457, 0.6608], ["O", 0.6609, 0.5507, 0.2035], ["O", 0.5654, 0.9196, 0.5591], ["O", 0.692, 0.6696, 0.5772], ["Si", 0.1972, 0.5455, 0.5057], ["Si", 0.1951, 0.6789, 0.9905], ["Si", 0.1811, 0.2948, 0.5147], ["Zr", 0.9249, 0.3472, 0.656], ["O", 0.2604, 0.9723, 0.1652], ["O", 0.0792, 0.86, 0.2464], ["O", 0.5049, 0.3823, 0.1811], ["O", 0.9291, 0.189, 0.1039], ["O", 0.6732, 0.0346, 0.9665], ["O", 0.4828, 0.1253, 0.6068], ["Si", 0.6687, 0.5533, 0.6411], ["Si", 0.8139, 0.352, 0.393], ["O", 0.0443, 0.0116, 0.0613], ["O", 0.9606, 0.1109, 0.3104], ["Si", 0.0583, 0.1439, 0.0761], ["O", 0.2958, 0.6114, 0.0471], ["Zr", 0.7122, 0.9063, 0.1676], ["Zr", 0.0279, 0.8562, 0.0612], ["O", 0.8897, 0.2109, 0.739], ["O", 0.8885, 0.838, 0.6863], ["O", 0.9716, 0.8239, 0.9044], ["O", 0.1257, 0.2507, 0.3966]]}, "run_times": ["r²SCAN and HSE06 on the channel's crystal in our DFT code (8 atoms): 8 s on 16 vCPUs (Intel Xeon).", "melt, quench and vibrations of the glass with PET-MAD, 6 runs (111 atoms): 1,100 to 2,789 s each on 4 vCPUs (AMD EPYC, Intel Xeon).", "r²SCAN relaxation of the glass in our DFT code, 6 runs (111 atoms): 137 to 367 s each on 16 vCPUs (AMD EPYC, Intel Xeon).", "levels of the glass in our DFT code, once with HSE06 and twice with dielectric-dependent PBE0, 6 runs (111 atoms): 236 to 490 s each on 16 vCPUs (AMD EPYC, Intel Xeon).", "melt and quench of the insulator on the channel with PET-MAD, 10 runs (282 atoms): 1,177 to 1,919 s each on 16 vCPUs (AMD EPYC).", "r²SCAN relaxation of the stack in our DFT code, 10 runs (378 atoms): 155 to 318 s each on 16 vCPUs (AMD EPYC, Intel Xeon)."]}